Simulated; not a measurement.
{"formula": "RbBi(SCN)4", "space_group": "P2_12_12", "property": "piezoelectric response", "method": {"name": "r²SCAN, from the Berry phases and stresses of strained cells, the Born charges and the vibrations at Γ, at 0 K", "program": "dft", "known_error": "In our tests of r²SCAN on three crystals like wurtzite, d₃₃ was 2 to 20% from the measured one, and a soft crystal's coefficients, or those whose electrons' and atoms' parts largely cancel, can be much further off."}, "notes": ["The coefficients are the independent ones of one domain, in Voigt's notation, with x along a and y in the plane of a and b. e is for a held strain, and d for a free crystal. Both change sign in the inverted crystal.", "The values leave out spin–orbit coupling.", "The remaining notes are on the crystal's structure and ground state.", "Without spin–orbit coupling, the gap in r²SCAN of a compound of Pb, Bi or Po can be far wider than the real one, as it is in PbTe and Bi₂Te₃.", "With spin–orbit coupling a gap in r²SCAN is usually too narrow, so it needn't be nearer the real one than the gap without."], "caution": "The crystal's structure or ground state is in some doubt; see the notes after the results.", "structure": {"cell": {"a": 7.886, "b": 11.153, "c": 6.583}, "sites": [["Rb", "2a", 0, 0, 0.1547], ["Bi", "2b", 0, 0.5, 0.5347], ["C", "4c", 0.0427, 0.3657, 0.9444], ["C", "4c", 0.196, 0.7562, 0.614], ["N", "4c", 0.1263, 0.4001, 0.8056], ["N", "4c", 0.2161, 0.6516, 0.598], ["S", "4c", 0.0744, 0.6796, 0.1275], ["S", "4c", 0.1645, 0.8987, 0.6387]], "relaxed_in": "r²SCAN", "starting_structure": "a measured one from the Crystallography Open Database"}, "values": {"largest_longitudinal_e_C_per_m2": 0.09, "largest_longitudinal_d_pC_per_N": 6.1, "largest_shear_d_pC_per_N": 15.4, "size_of_hydrostatic_d_pC_per_N": 0.0, "largest_longitudinal_g_mV_m_per_N": 51.9, "largest_thickness_coupling_k2_percent": 0.3, "largest_shear_thickness_coupling_k2_percent": 1.1, "largest_clamped_film_e31f_C_per_m2": 0.1, "largest_harvesting_figure_GPa": 0.09, "e_C_per_m2": {"e14": -0.1, "e25": -0.1, "e36": -0.04}, "d_pC_per_N": {"d14": -15.4, "d25": -13.1, "d36": -3.4}, "elastic_constants_GPa": {"C11": 17.7, "C12": 10.5, "C13": 5.7, "C22": 41.2, "C23": 0.4, "C33": 21.9, "C44": 6.3, "C55": 7.3, "C66": 10.5}}, "ground_state": {"method": "r²SCAN", "program": "dft", "energy_above_hull_meV_per_atom": 250, "magnetic_order": "none"}, "notes_on_the_results": {"notes": ["The longitudinal e is largest in size along (x, y, z) = (0.58, 0.58, 0.58), at −0.09 C/m². Of that, −0.05 comes from the electrons with the atoms held, and −0.04 from the atoms' shifts.", "A plate's most nearly longitudinal thickness vibration has a coupling k² of up to 0.3%, with the plate's normal along (x, y, z) = (0.57, 0.47, 0.68). Along it, the static permittivity with the cell held is 13.2, and the stiffness against stretching is 21 GPa. A shear thickness vibration's k² is up to 1.1%, with the normal along (x, y, z) = (0.69, 0.73, 0.00). Its motion is along (x, y, z) = (0.00, 0.00, 1.00), with an e of 0.10 C/m² in size and a stiffness at zero field of 6.8 GPa. The static permittivity along that normal is 13.5.", "In a film that its substrate holds in the plane, the transverse coefficient e₃₁,f, which is the charge on its faces for a stretch in the plane, is up to 0.10 C/m² in size, with the film's normal along (x, y, z) = (0.34, 0.86, 0.39). With that normal, e₃₁,f is +0.10 C/m² for a stretch along (x, y, z) = (−0.62, −0.10, 0.77), against −0.02 for one across that. Of the +0.10, +0.10 comes from the electrons with the atoms held, and 0.00 from the atoms' shifts. The harvesting figure e₃₁,f²/ε is up to 0.09 GPa, with the normal along (x, y, z) = (0.32, 0.87, 0.38), where the film's relative permittivity is 13.0.", "In size, the largest longitudinal d is 6.1 pC/N, along (x, y, z) = (0.58, 0.58, 0.58). The largest voltage coefficient g of a plate with electrodes on its faces, which is d over the free crystal's permittivity, both along its normal, is 51.9 mV m/N, along (x, y, z) = (0.57, 0.57, 0.59). The largest shear coefficient of any cut is 15.4 pC/N in size, with the field along a, and the shear in the plane normal to the field. The crystal isn't polar, so an equal pressure on all sides gives no polarisation.", "The remaining notes are on the crystal's structure and ground state.", "The crystal's relaxation moved far from the starting structure."]}, "run_times": {"this_property": ["r²SCAN DFPT Γ-point phonons, permittivity and Born charges with their ground state (28 atoms, 18 k-points, further k-points of its own for the field's response): 96 s on 16 vCPUs (Intel Xeon).", "r²SCAN DFPT Γ-point phonons with their ground state (28 atoms, 72 k-points): 5.7 min on 16 vCPUs (Intel Xeon).", "r²SCAN single point with Berry-phase polarisation (28 atoms, 48 k-points): 62 s on 4 vCPUs (Intel Xeon).", "r²SCAN single point with Berry-phase polarisation, 6 runs (28 atoms, 48 k-points): 14 to 20 s each on 16 vCPUs (Intel Xeon), summing to 1.7 min.", "Together these used 2.5 vCPU-hours."]}}